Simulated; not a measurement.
{"material": "Sc on 4H-SiC(0001)", "family": "contacts to silicon carbide", "design": {"semiconductor": "4H-SiC", "face": "(0001)", "contact": "Sc"}, "name": "Sc on 4H-SiC(0001)", "semiconductor": "4H-SiC", "semiconductor_face": "(0001)", "contact": "Sc", "contact_structure": "hcp", "contact_space_group": "P6_3/mmc", "spin": "none, so any magnetic order is left out", "terminating_element": null, "segregated_element": null, "method": "Periodic cells of alternating semiconductor and contact, each with two interfaces and its own orientation of the contact, which takes the strain. The learned potential PET-MAD chose each cell's endings and arrangement. Our DFT code then relaxed all but the semiconductor's middle in r²SCAN (PAW, 480 eV). A barrier joins r²SCAN's Fermi level to the bulk's HSE06 band edges through the electrostatic potential in that middle, with spin–orbit coupling in the valence edge. It is the named face's, and the interface energy is the mean of that face's and the opposite one's. The interface energy is against the bulk semiconductor and the strained contact, whose strain energy is the learned potential's, at the chemical potentials given, which are in the middle of any range that is left free, and against the pure element for any added atoms. That with no reservoir has each cell at the potentials that favour it least, of those that the two crystals allow. A relaxation has settled once its forces are under 0.12 eV/Å and the next step promises under 0.03 eV, or once they are under 0.35 eV/Å and two steps have gained under 0.03 eV.", "check_against_measurements": {"summary": "This method failed its comparison with measurements on such contacts. Against 8 published barriers of cleanly laid or reacted contacts on bare 6H-SiC, it was 0.39 eV off (root mean square), and 0.18 eV too high on average. Seven more, on oxygen-covered 3C-SiC, were 0.71 eV too low. Over all 15, the difference between two contacts was 0.51 eV off, which is worse than the 0.41 eV of predicting none, and had the right sign in only 12 of 23 pairs that differ by 0.2 eV or more. Most compounds, and interface energies, are unchecked. The calculated gaps are 0.11 to 0.14 eV under the measured ones in Hara's thesis (Kyoto University). So these values are this method's, and aren't known to be a real contact's.", "properties": {}}, "notes": ["on this polar face the barrier is rough, as the potential's slope in the semiconductor's middle is followed in a straight line to the face", "every interface is clean and at 0 K; the search lets the outer 3 to 4 Å of each crystal mix, which for a reactive metal can take up most or all of the contact, as that may be only 11 Å thick", "the search is short and can miss the lowest arrangement, and the barriers have no image lowering or band bending", "the k-mesh is shifted to leave out the zone's centre, so states at a band's very edge aren't sampled; a negative barrier means that the Fermi level lies in the band, and its size is rough", "VASP supplied the band edges' small steps from the k-mesh to the true extrema, and the spin–orbit shift", "the search could add or remove outer atoms, so the element that meets the contact needn't be the one that usually ends this face"], "caution": "Some of these results are doubtful; see the notes after them.", "electron_barrier_eV": 1.84, "hole_barrier_eV": 1.3, "hse06_band_gap_eV": 3.14, "interface_energy_J_per_m2": -0.7, "interface_energy_with_no_reservoir_J_per_m2": -0.45, "values_are": "means over the cells", "cells_without_a_result": 0, "barrier_standard_error_eV": 0.21, "barrier_standard_error_is": "from these cells' scatter", "chemical_potentials_against_the_elements_eV": {"Si": -0.36, "C": -0.36, "Sc": 0.0}, "cells": [{"contact_face": "(0001)", "contact_strains_percent": [6.7, 6.7], "area_angstrom2": 32.8, "formula": "C36Sc19Si32", "electron_barrier_eV": 1.63, "hole_barrier_eV": 1.51, "interface_energy_J_per_m2": -0.88, "rough_electron_barrier_at_the_opposite_face_eV": 0.89, "depth_of_the_deepest_atom_whose_bonding_differs_from_the_bulks_angstrom": 5.0, "k_mesh": [6, 6, 1], "largest_force_eV_per_angstrom": 0.039, "relaxation_settled": true, "thickest_mixed_layer_angstrom": 1.6, "contact_atoms": 19, "contact_atoms_over_3.6_angstrom_from_the_semiconductors": 7, "structure_from_the_learned_potential": {"lattice_angstrom": [[6.152, 0.0, 0.0], [-3.076, 5.327, 0.0], [3.06, -1.835, 35.685]], "species": ["Sc", "Sc", "Sc", "C", "C", "Sc", "Sc", "Sc", "C", "C", "C", "C", "Si", "Si", "Si", "Si", "C", "C", "C", "C", "Si", "Si", "Si", "Si", "C", "C", "C", "C", "Si", "Si", "Si", "Si", "C", "C", "C", "C", "Si", "Si", "Si", "Si", "C", "C", "C", "C", "Si", "Si", "Si", "Si", "C", "C", "C", "C", "Si", "Si", "Si", "Si", "C", "C", "C", "C", "Si", "Si", "Si", "Si", "Si", "Si", "Si", "Si", "C", "C", "C", "C", "Sc", "Sc", "Sc", "C", "C", "Sc", "Sc", "Sc", "Sc", "Sc", "Sc", "Sc", "Sc", "Sc", "Sc"], "cartesian_positions_angstrom": [[-0.893, 3.563, -14.796], [5.044, 0.108, -14.795], [2.0, 1.647, -14.795], [-0.002, 5.32, -13.58], [-0.002, 1.772, -13.504], [4.54, 1.044, -12.034], [0.171, 3.532, -12.036], [1.434, 0.744, -12.034], [3.074, -0.002, -10.426], [1.524, 2.637, -10.425], [-0.017, 0.022, -10.421], [-1.512, 2.665, -10.423], [1.569, 4.424, -9.771], [-1.566, 4.416, -9.77], [3.069, 1.808, -9.772], [-0.002, 1.775, -9.703], [1.537, 4.432, -7.885], [3.079, 1.776, -7.886], [-1.543, 4.44, -7.885], [-0.001, 1.774, -7.844], [3.076, 3.549, -7.241], [-0.003, 3.554, -7.238], [1.543, 0.885, -7.238], [4.61, 0.881, -7.238], [-0.0, 3.553, -5.351], [1.542, 0.886, -5.351], [3.077, 3.55, -5.352], [4.612, 0.884, -5.351], [1.538, 4.438, -4.721], [3.077, 1.774, -4.721], [-1.537, 4.439, -4.721], [0.0, 1.774, -4.724], [1.538, 4.44, -2.836], [3.076, 1.776, -2.836], [-1.538, 4.44, -2.836], [0.0, 1.776, -2.836], [0.0, 0.0, -2.205], [-1.538, 2.664, -2.205], [3.076, 0.0, -2.205], [1.538, 2.664, -2.205], [0.0, 0.0, -0.312], [-1.538, 2.664, -0.312], [3.076, 0.0, -0.312], [1.538, 2.664, -0.312], [1.538, 4.44, 0.312], [3.076, 1.776, 0.312], [-1.538, 4.44, 0.312], [0.0, 1.776, 0.312], [1.538, 4.44, 2.199], [3.076, 1.776, 2.199], [-1.538, 4.44, 2.199], [0.0, 1.776, 2.199], [0.0, 3.552, 2.83], [1.538, 0.888, 2.83], [3.076, 3.552, 2.83], [4.614, 0.888, 2.83], [0.004, 3.553, 4.732], [1.535, 0.886, 4.733], [3.075, 3.553, 4.71], [4.612, 0.892, 4.732], [1.548, 4.442, 5.354], [3.07, 1.786, 5.356], [-1.542, 4.431, 5.356], [-0.001, 1.777, 5.37], [1.535, 4.421, 7.723], [3.091, 1.782, 7.727], [-1.548, 4.449, 7.728], [0.002, 1.77, 7.756], [1.541, 0.876, 8.327], [0.012, 3.553, 8.333], [4.603, 0.892, 8.342], [3.077, 3.55, 8.538], [-1.078, 3.442, 10.241], [2.093, 5.271, 10.254], [2.029, 1.778, 10.272], [-0.016, 1.718, 11.401], [-0.023, 5.267, 11.411], [0.34, 3.5, 12.812], [4.409, 1.132, 12.816], [1.342, 0.515, 12.815], [3.066, 3.486, 13.571], [1.989, 5.345, 15.736], [1.99, 1.619, 15.739], [-0.939, 3.476, 15.738], [3.066, 3.482, 18.176], [-0.012, 5.256, 18.281], [-0.013, 1.704, 18.405]]}, "structure_relaxed_in_r2scan": {"lattice_angstrom": [[6.152, 0.0, 0.0], [-3.076, 5.327, 0.0], [3.056, -1.842, 35.758]], "species": ["Sc", "Sc", "Sc", "C", "C", "Sc", "Sc", "Sc", "C", "C", "C", "C", "Si", "Si", "Si", "Si", "C", "C", "C", "C", "Si", "Si", "Si", "Si", "C", "C", "C", "C", "Si", "Si", "Si", "Si", "C", "C", "C", "C", "Si", "Si", "Si", "Si", "C", "C", "C", "C", "Si", "Si", "Si", "Si", "C", "C", "C", "C", "Si", "Si", "Si", "Si", "C", "C", "C", "C", "Si", "Si", "Si", "Si", "Si", "Si", "Si", "Si", "C", "C", "C", "C", "Sc", "Sc", "Sc", "C", "C", "Sc", "Sc", "Sc", "Sc", "Sc", "Sc", "Sc", "Sc", "Sc", "Sc"], "cartesian_positions_angstrom": [[-0.788, 3.558, -14.862], [5.002, 0.193, -14.86], [1.946, 1.563, -14.862], [0.001, 5.321, -13.585], [0.003, 1.768, -13.465], [4.564, 1.028, -12.034], [0.152, 3.523, -12.035], [1.442, 0.769, -12.037], [3.074, -0.0, -10.416], [1.532, 2.639, -10.425], [-0.018, 0.017, -10.425], [-1.514, 2.67, -10.424], [1.569, 4.422, -9.771], [-1.568, 4.42, -9.769], [3.075, 1.81, -9.77], [0.001, 1.775, -9.724], [1.538, 4.434, -7.88], [3.081, 1.777, -7.88], [-1.542, 4.441, -7.879], [0.0, 1.774, -7.85], [3.076, 3.551, -7.239], [-0.001, 3.555, -7.241], [1.544, 0.886, -7.24], [4.611, 0.883, -7.24], [-0.0, 3.553, -5.35], [1.54, 0.887, -5.349], [3.076, 3.551, -5.348], [4.613, 0.886, -5.349], [1.538, 4.439, -4.72], [3.077, 1.775, -4.72], [-1.537, 4.44, -4.72], [0.001, 1.776, -4.723], [1.538, 4.44, -2.836], [3.076, 1.776, -2.836], [-1.538, 4.44, -2.836], [0.0, 1.776, -2.836], [0.0, 0.0, -2.205], [-1.538, 2.664, -2.205], [3.076, 0.0, -2.205], [1.538, 2.664, -2.205], [0.0, 0.0, -0.312], [-1.538, 2.664, -0.312], [3.076, 0.0, -0.312], [1.538, 2.664, -0.312], [1.538, 4.44, 0.312], [3.076, 1.776, 0.312], [-1.538, 4.44, 0.312], [0.0, 1.776, 0.312], [1.538, 4.44, 2.199], [3.076, 1.776, 2.199], [-1.538, 4.44, 2.199], [0.0, 1.776, 2.199], [0.0, 3.552, 2.83], [1.538, 0.888, 2.83], [3.076, 3.552, 2.83], [4.614, 0.888, 2.83], [0.005, 3.552, 4.728], [1.538, 0.883, 4.729], [3.077, 3.552, 4.709], [4.611, 0.891, 4.727], [1.552, 4.44, 5.353], [3.07, 1.786, 5.356], [-1.543, 4.427, 5.357], [-0.0, 1.775, 5.372], [1.542, 4.42, 7.749], [3.091, 1.789, 7.752], [-1.552, 4.448, 7.756], [0.002, 1.773, 7.768], [1.536, 0.873, 8.346], [0.021, 3.554, 8.354], [4.602, 0.902, 8.364], [3.077, 3.551, 8.557], [-1.038, 3.435, 10.254], [2.074, 5.298, 10.265], [2.015, 1.742, 10.285], [-0.006, 1.713, 11.437], [-0.016, 5.268, 11.452], [0.502, 3.499, 12.831], [4.334, 1.265, 12.839], [1.273, 0.364, 12.836], [3.055, 3.486, 14.489], [1.74, 5.778, 15.834], [1.729, 1.193, 15.832], [-0.446, 3.476, 15.829], [3.055, 3.478, 17.985], [-0.02, 5.255, 18.377], [-0.017, 1.703, 18.583]]}}, {"contact_face": "(0001)", "contact_strains_percent": [4.8, 4.8], "area_angstrom2": 73.7, "formula": "C78Sc49Si74", "electron_barrier_eV": 2.04, "hole_barrier_eV": 1.09, "interface_energy_J_per_m2": -0.52, "rough_electron_barrier_at_the_opposite_face_eV": 1.01, "k_mesh": [4, 4, 1], "largest_force_eV_per_angstrom": 0.216, "relaxation_settled": true, "thickest_mixed_layer_angstrom": 1.9, "contact_atoms": 49, "contact_atoms_over_3.6_angstrom_from_the_semiconductors": 23, "structure_from_the_learned_potential": {"lattice_angstrom": [[9.227, 0.0, 0.0], [-4.614, 7.991, 0.0], [-0.362, -1.738, 38.257]], "species": ["Sc", "Sc", "Sc", "Sc", "Sc", "Sc", "Sc", "Si", "Si", "Sc", "Sc", "Sc", "Sc", "Sc", "Sc", "Sc", "C", "C", "C", "C", "C", "C", "C", "C", "C", "Si", "Si", "Si", "Si", "Si", "Si", "Si", "Si", "Si", "C", "C", "C", "C", "C", "C", "C", "C", "C", "Si", "Si", "Si", "Si", "Si", "Si", "Si", "Si", "Si", "C", "C", "C", "C", "C", "C", "C", "C", "C", "Si", "Si", "Si", "Si", "Si", "Si", "Si", "Si", "Si", "C", "C", "C", "C", "C", "C", "C", "C", "C", "Si", "Si", "Si", "Si", "Si", "Si", "Si", "Si", "Si", "C", "C", "C", "C", "C", "C", "C", "C", "C", "Si", "Si", "Si", "Si", "Si", "Si", "Si", "Si", "Si", "C", "C", "C", "C", "C", "C", "C", "C", "C", "Si", "Si", "Si", "Si", "Si", "Si", "Si", "Si", "Si", "C", "C", "C", "C", "C", "C", "C", "C", "C", "Si", "Si", "Si", "Si", "Si", "Si", "Si", "Si", "Si", "C", "C", "C", "C", "C", "C", "C", "C", "C", "Si", "Si", "Si", "Si", "Si", "Si", "Si", "Si", "Si", "Sc", "Sc", "Sc", "Sc", "Sc", "Sc", "Sc", "C", "C", "C", "C", "C", "C", "Sc", "Sc", "Sc", "Sc", "Sc", "Sc", "Sc", "Sc", "Sc", "Sc", "Sc", "Sc", "Sc", "Sc", "Sc", "Sc", "Sc", "Sc", "Sc", "Sc", "Sc", "Sc", "Sc", "Sc", "Sc", "Sc", "Sc", "Sc"], "cartesian_positions_angstrom": [[5.296, 2.162, -15.067], [2.658, 0.422, -15.106], [0.041, 5.864, -14.95], [-0.753, 2.817, -14.915], [5.983, 5.292, -14.933], [3.067, 7.423, -14.788], [2.664, 3.973, -14.746], [0.544, 0.816, -13.575], [5.094, 0.078, -13.505], [3.138, 1.714, -12.246], [-1.499, 6.418, -12.144], [6.008, 3.531, -12.11], [4.615, 6.357, -12.039], [0.15, 3.428, -12.051], [7.528, 0.872, -12.005], [1.613, 6.158, -11.968], [7.677, 2.658, -10.495], [0.006, 5.326, -10.49], [-3.088, 5.343, -10.494], [4.579, 2.654, -10.443], [1.571, 2.64, -10.43], [3.075, 0.037, -10.43], [3.086, 5.37, -10.397], [4.56, 7.964, -10.377], [1.579, 7.958, -10.356], [-1.544, 4.448, -9.814], [0.028, 1.728, -9.78], [4.568, 4.433, -9.782], [0.01, 7.149, -9.774], [-3.086, 7.153, -9.78], [6.101, 1.746, -9.768], [1.594, 4.412, -9.769], [3.074, 1.778, -9.681], [3.077, 7.102, -9.648], [-1.54, 4.437, -7.917], [-0.006, 1.776, -7.888], [4.618, 4.44, -7.888], [-0.004, 7.095, -7.881], [-3.079, 7.1, -7.886], [1.537, 4.441, -7.886], [6.153, 1.775, -7.882], [3.077, 1.775, -7.832], [3.076, 7.096, -7.796], [-0.003, 3.55, -7.259], [-1.541, 6.211, -7.256], [6.153, 3.552, -7.256], [1.528, 0.882, -7.232], [3.079, 3.56, -7.23], [7.689, 0.892, -7.227], [4.621, 0.879, -7.229], [1.529, 6.21, -7.225], [4.622, 6.208, -7.225], [1.532, 6.211, -5.343], [4.617, 0.884, -5.347], [3.077, 3.555, -5.348], [4.62, 6.211, -5.342], [7.689, 0.892, -5.344], [6.153, 3.552, -5.363], [-1.539, 6.213, -5.363], [1.534, 0.886, -5.349], [-0.001, 3.552, -5.365], [3.076, 7.102, -4.722], [6.153, 1.778, -4.72], [4.618, 4.438, -4.719], [-3.074, 7.1, -4.72], [-0.002, 1.778, -4.72], [-1.538, 4.439, -4.727], [-0.003, 7.099, -4.72], [3.076, 1.775, -4.722], [1.535, 4.438, -4.72], [3.076, 7.103, -2.836], [6.152, 1.776, -2.836], [4.614, 4.44, -2.836], [-3.076, 7.103, -2.836], [0.0, 1.776, -2.836], [-1.538, 4.44, -2.836], [0.0, 7.103, -2.836], [3.076, 1.776, -2.836], [1.538, 4.44, -2.836], [0.0, 0.0, -2.205], [7.69, 2.664, -2.205], [6.152, 5.327, -2.205], [-1.538, 7.991, -2.205], [1.538, 2.664, -2.205], [0.0, 5.327, -2.205], [1.538, 7.991, -2.205], [4.614, 2.664, -2.205], [3.076, 5.327, -2.205], [0.0, 0.0, -0.312], [7.69, 2.664, -0.312], [6.152, 5.327, -0.312], [-1.538, 7.991, -0.312], [1.538, 2.664, -0.312], [0.0, 5.327, -0.312], [1.538, 7.991, -0.312], [4.614, 2.664, -0.312], [3.076, 5.327, -0.312], [3.076, 7.103, 0.312], [6.152, 1.776, 0.312], [4.614, 4.44, 0.312], [-3.076, 7.103, 0.312], [0.0, 1.776, 0.312], [-1.538, 4.44, 0.312], [0.0, 7.103, 0.312], [3.076, 1.776, 0.312], [1.538, 4.44, 0.312], [3.076, 7.103, 2.199], [6.152, 1.776, 2.199], [4.614, 4.44, 2.199], [-3.076, 7.103, 2.199], [0.0, 1.776, 2.199], [-1.538, 4.44, 2.199], [0.0, 7.103, 2.199], [3.076, 1.776, 2.199], [1.538, 4.44, 2.199], [1.538, 6.215, 2.83], [4.614, 0.888, 2.83], [3.076, 3.552, 2.83], [4.614, 6.215, 2.83], [7.69, 0.888, 2.83], [6.152, 3.552, 2.83], [-1.538, 6.215, 2.83], [1.538, 0.888, 2.83], [0.0, 3.552, 2.83], [1.55, 6.217, 4.715], [4.629, 0.888, 4.713], [3.073, 3.558, 4.715], [4.613, 6.208, 4.721], [7.7, 0.895, 4.751], [6.149, 3.544, 4.756], [-1.542, 6.209, 4.72], [1.53, 0.897, 4.719], [-0.009, 3.563, 4.75], [3.086, 7.1, 5.351], [6.157, 1.764, 5.379], [4.602, 4.438, 5.36], [-3.082, 7.107, 5.319], [0.007, 1.793, 5.377], [-1.553, 4.448, 5.383], [0.006, 7.095, 5.311], [3.087, 1.777, 5.298], [1.54, 4.45, 5.347], [3.107, 1.765, 7.15], [-0.003, 7.079, 7.168], [-3.095, 7.123, 7.186], [1.532, 4.454, 7.232], [3.087, 7.102, 7.243], [4.587, 4.435, 7.257], [6.16, 1.742, 7.316], [0.018, 1.818, 7.31], [-1.587, 4.457, 7.32], [-1.529, 7.982, 7.767], [1.641, 2.681, 7.836], [4.598, 2.643, 7.884], [0.012, 0.013, 7.882], [1.514, 7.906, 7.892], [-0.008, 5.342, 7.898], [6.078, 5.389, 7.905], [3.053, 5.338, 7.931], [7.675, 2.676, 7.944], [0.269, 1.984, 10.08], [-1.676, 4.705, 10.182], [6.063, 1.42, 10.243], [3.336, 3.503, 10.329], [1.135, 6.033, 10.504], [4.257, 6.94, 10.47], [2.96, 0.142, 10.546], [1.107, 3.593, 11.225], [2.344, 7.657, 11.623], [4.188, 1.803, 11.629], [0.959, 0.379, 11.637], [-0.891, 6.299, 11.647], [1.912, 4.414, 11.984], [2.167, 2.104, 12.761], [8.28, 0.999, 12.821], [0.373, 7.952, 12.846], [5.4, 3.302, 12.828], [-2.839, 6.683, 12.909], [-0.219, 4.552, 12.934], [2.966, 5.883, 13.06], [6.297, 1.44, 15.624], [0.327, 2.581, 15.662], [-2.336, 4.847, 15.614], [4.332, 7.168, 15.688], [3.612, 3.743, 15.62], [0.975, 6.086, 15.714], [2.987, 0.324, 15.671], [5.592, 3.362, 18.165], [-0.328, 4.513, 18.194], [-2.976, 6.793, 18.217], [8.266, 1.062, 18.219], [2.964, 5.66, 18.235], [0.345, 7.938, 18.21], [2.314, 2.251, 18.159], [6.327, 1.508, 20.716], [0.376, 2.567, 20.737], [-2.284, 4.805, 20.672], [4.314, 7.108, 20.915], [3.575, 3.753, 20.822], [0.91, 6.076, 20.862], [2.979, 0.455, 20.67]]}, "structure_relaxed_in_r2scan": {"lattice_angstrom": [[9.227, 0.0, 0.0], [-4.614, 7.991, 0.0], [-0.367, -1.773, 38.216]], "species": ["Sc", "Sc", "Sc", "Sc", "Sc", "Sc", "Sc", "Si", "Si", "Sc", "Sc", "Sc", "Sc", "Sc", "Sc", "Sc", "C", "C", "C", "C", "C", "C", "C", "C", "C", "Si", "Si", "Si", "Si", "Si", "Si", "Si", "Si", "Si", "C", "C", "C", "C", "C", "C", "C", "C", "C", "Si", "Si", "Si", "Si", "Si", "Si", "Si", "Si", "Si", "C", "C", "C", "C", "C", "C", "C", "C", "C", "Si", "Si", "Si", "Si", "Si", "Si", "Si", "Si", "Si", "C", "C", "C", "C", "C", "C", "C", "C", "C", "Si", "Si", "Si", "Si", "Si", "Si", "Si", "Si", "Si", "C", "C", "C", "C", "C", "C", "C", "C", "C", "Si", "Si", "Si", "Si", "Si", "Si", "Si", "Si", "Si", "C", "C", "C", "C", "C", "C", "C", "C", "C", "Si", "Si", "Si", "Si", "Si", "Si", "Si", "Si", "Si", "C", "C", "C", "C", "C", "C", "C", "C", "C", "Si", "Si", "Si", "Si", "Si", "Si", "Si", "Si", "Si", "C", "C", "C", "C", "C", "C", "C", "C", "C", "Si", "Si", "Si", "Si", "Si", "Si", "Si", "Si", "Si", "Sc", "Sc", "Sc", "Sc", "Sc", "Sc", "Sc", "C", "C", "C", "C", "C", "C", "Sc", "Sc", "Sc", "Sc", "Sc", "Sc", "Sc", "Sc", "Sc", "Sc", "Sc", "Sc", "Sc", "Sc", "Sc", "Sc", "Sc", "Sc", "Sc", "Sc", "Sc", "Sc", "Sc", "Sc", "Sc", "Sc", "Sc", "Sc"], "cartesian_positions_angstrom": [[5.254, 2.209, -15.028], [2.673, 0.431, -15.13], [0.001, 5.848, -14.915], [-0.781, 2.88, -14.879], [5.943, 5.351, -14.913], [3.024, 7.446, -14.752], [2.598, 3.952, -14.794], [0.546, 0.824, -13.616], [5.086, 0.093, -13.496], [3.057, 1.843, -12.306], [-1.516, 6.408, -12.12], [6.019, 3.546, -12.123], [4.612, 6.333, -12.078], [0.099, 3.433, -12.002], [7.556, 0.842, -11.988], [1.645, 6.098, -12.022], [7.677, 2.662, -10.473], [0.008, 5.326, -10.484], [-3.078, 5.345, -10.474], [4.588, 2.662, -10.439], [1.562, 2.648, -10.426], [3.073, 0.031, -10.431], [3.091, 5.359, -10.397], [4.57, 7.968, -10.381], [1.574, 7.956, -10.361], [-1.546, 4.449, -9.8], [0.031, 1.731, -9.773], [4.579, 4.432, -9.78], [0.011, 7.145, -9.787], [-3.086, 7.155, -9.775], [6.099, 1.75, -9.776], [1.595, 4.416, -9.765], [3.083, 1.772, -9.708], [3.079, 7.095, -9.678], [-1.536, 4.439, -7.907], [-0.004, 1.777, -7.883], [4.621, 4.442, -7.884], [-0.002, 7.096, -7.887], [-3.077, 7.101, -7.882], [1.54, 4.442, -7.879], [6.155, 1.774, -7.884], [3.078, 1.776, -7.846], [3.078, 7.097, -7.813], [-0.0, 3.552, -7.255], [-1.538, 6.215, -7.255], [6.154, 3.551, -7.255], [1.534, 0.885, -7.236], [3.083, 3.557, -7.236], [7.689, 0.89, -7.233], [4.619, 0.88, -7.238], [1.532, 6.214, -7.23], [4.621, 6.211, -7.229], [1.534, 6.212, -5.343], [4.617, 0.884, -5.349], [3.078, 3.555, -5.348], [4.619, 6.212, -5.342], [7.691, 0.891, -5.345], [6.154, 3.551, -5.359], [-1.537, 6.213, -5.359], [1.536, 0.886, -5.349], [-0.0, 3.552, -5.359], [3.076, 7.102, -4.721], [6.153, 1.777, -4.72], [4.618, 4.439, -4.719], [-3.073, 7.1, -4.719], [-0.0, 1.778, -4.72], [-1.538, 4.439, -4.724], [-0.001, 7.1, -4.719], [3.077, 1.775, -4.722], [1.536, 4.439, -4.72], [3.076, 7.103, -2.836], [6.152, 1.776, -2.836], [4.614, 4.44, -2.836], [-3.076, 7.103, -2.836], [0.0, 1.776, -2.836], [-1.538, 4.44, -2.836], [0.0, 7.103, -2.836], [3.076, 1.776, -2.836], [1.538, 4.44, -2.836], [0.0, 0.0, -2.205], [7.69, 2.664, -2.205], [6.152, 5.327, -2.205], [-1.538, 7.991, -2.205], [1.538, 2.664, -2.205], [0.0, 5.327, -2.205], [1.538, 7.991, -2.205], [4.614, 2.664, -2.205], [3.076, 5.327, -2.205], [0.0, 0.0, -0.312], [7.69, 2.664, -0.312], [6.152, 5.327, -0.312], [-1.538, 7.991, -0.312], [1.538, 2.664, -0.312], [0.0, 5.327, -0.312], [1.538, 7.991, -0.312], [4.614, 2.664, -0.312], [3.076, 5.327, -0.312], [3.076, 7.103, 0.312], [6.152, 1.776, 0.312], [4.614, 4.44, 0.312], [-3.076, 7.103, 0.312], [0.0, 1.776, 0.312], [-1.538, 4.44, 0.312], [0.0, 7.103, 0.312], [3.076, 1.776, 0.312], [1.538, 4.44, 0.312], [3.076, 7.103, 2.199], [6.152, 1.776, 2.199], [4.614, 4.44, 2.199], [-3.076, 7.103, 2.199], [0.0, 1.776, 2.199], [-1.538, 4.44, 2.199], [0.0, 7.103, 2.199], [3.076, 1.776, 2.199], [1.538, 4.44, 2.199], [1.538, 6.215, 2.83], [4.614, 0.888, 2.83], [3.076, 3.552, 2.83], [4.614, 6.215, 2.83], [7.69, 0.888, 2.83], [6.152, 3.552, 2.83], [-1.538, 6.215, 2.83], [1.538, 0.888, 2.83], [0.0, 3.552, 2.83], [1.55, 6.215, 4.705], [4.632, 0.884, 4.704], [3.078, 3.556, 4.704], [4.614, 6.213, 4.706], [7.704, 0.894, 4.743], [6.152, 3.545, 4.747], [-1.543, 6.211, 4.713], [1.537, 0.902, 4.714], [-0.008, 3.564, 4.746], [3.085, 7.099, 5.349], [6.158, 1.762, 5.377], [4.606, 4.443, 5.352], [-3.081, 7.112, 5.323], [0.013, 1.794, 5.379], [-1.553, 4.451, 5.387], [0.005, 7.095, 5.316], [3.096, 1.776, 5.31], [1.547, 4.446, 5.346], [3.127, 1.762, 7.149], [-0.003, 7.076, 7.153], [-3.085, 7.134, 7.171], [1.55, 4.442, 7.227], [3.087, 7.104, 7.227], [4.599, 4.448, 7.235], [6.163, 1.742, 7.296], [0.028, 1.818, 7.31], [-1.579, 4.459, 7.326], [-1.516, 7.982, 7.837], [1.664, 2.667, 7.854], [4.616, 2.662, 7.89], [0.016, 0.012, 7.883], [1.509, 7.899, 7.897], [0.016, 5.344, 7.886], [6.068, 5.412, 7.898], [3.068, 5.345, 7.932], [7.675, 2.666, 7.915], [0.246, 1.978, 10.07], [-1.645, 4.716, 10.08], [6.044, 1.398, 10.215], [3.344, 3.491, 10.29], [1.132, 6.016, 10.449], [4.191, 6.945, 10.43], [2.915, 0.127, 10.527], [1.12, 3.576, 11.209], [2.326, 7.678, 11.595], [4.161, 1.762, 11.601], [0.918, 0.323, 11.628], [-0.897, 6.278, 11.577], [1.925, 4.409, 11.943], [2.17, 2.12, 12.781], [8.284, 0.954, 12.835], [0.366, 7.902, 12.827], [5.318, 3.197, 12.879], [-2.837, 6.653, 12.873], [-0.238, 4.54, 12.908], [2.947, 5.846, 13.091], [6.236, 1.422, 15.686], [0.283, 2.596, 15.732], [-2.38, 4.866, 15.684], [4.292, 7.187, 15.756], [3.538, 3.738, 15.678], [0.902, 6.066, 15.748], [2.948, 0.328, 15.731], [5.534, 3.342, 18.172], [-0.357, 4.507, 18.222], [-3.022, 6.792, 18.284], [8.236, 1.045, 18.273], [2.912, 5.675, 18.281], [0.3, 7.924, 18.247], [2.278, 2.257, 18.194], [6.285, 1.498, 20.702], [0.346, 2.573, 20.712], [-2.328, 4.766, 20.647], [4.305, 7.086, 21.01], [3.538, 3.733, 20.798], [0.85, 6.073, 20.886], [2.955, 0.453, 20.644]]}}], "notes_on_the_results": {"notes": ["in all of its cells the two crystals have mixed, so the interface isn't abrupt: the barrier there is that of the mixed layer found, and not of the contact's own crystal and face, and the interface energy includes the heat of that reaction, as far as this thin cell and short search let it go", "the search could add or remove atoms at the chemical potentials given, as if from a reservoir, and the interface energy includes what that gained; had the two crystals been their only source, with pure elements left over, the same cells would give −0.45 J/m², or less if those elements reacted in turn", "in cell 1 the thin contact has sheared, changed its structure or lost its order, as most atoms in its middle have left its crystal's sites, and the interface energy includes what that gained"]}, "run_times": ["structure search with the learned potential PET-MAD, 2 runs (87 to 201 atoms): 510 to 1,044 s each on 16 vCPUs (AMD EPYC).", "r²SCAN relaxation in our DFT code, 2 runs (87 to 201 atoms): 162 to 287 s each on 16 vCPUs (AMD EPYC).", "r²SCAN single point in our DFT code (87 atoms): 328 s on 16 vCPUs (Intel Xeon).", "r²SCAN single point in our DFT code (201 atoms): 311 s on 16 vCPUs (Intel Xeon)."]}